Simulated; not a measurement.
{"formula": "SrSnS2F", "space_group": "P4/nmm", "property": "Mössbauer parameters", "of": {"nucleus": "119Sn"}, "method": {"name": "r²SCAN", "program": "dft", "known_error": "In our tests its isomer shifts missed 27 measured ones by 0.12 mm/s on average, and its splittings were typically a quarter off, and too large for tin(II)."}, "notes": ["The parameters are for atoms at rest. Velocities are for the γ ray of 23.87 keV. The splitting has the sign of eQVzz, for the excited level's tabulated quadrupole moment Q of −132 mb (Stone, IAEA, INDC(NDS)-0833, 2021).", "The isomer shift is against CaSnO₃ or SnO₂, from the density at the nucleus by a straight line that is fitted to the measured shifts of 27 sites. How well it ranks similar crystals hasn't been tested.", "Spin–orbit coupling is left out, which can move the gradients at and beside Sn. In our tests it moved some heavy elements' by next to nothing, and Bi's in Bi₂Se₃ by over half."], "values": {"sites": {"Sn": {"isomer_shift_mm_per_s": 2.51, "quadrupole_splitting_mm_per_s": 1.6, "Vzz_1e21_V_per_m2": -19.3, "asymmetry": 0, "Vzz_axis": "along c (towards a neighbouring S)"}}}, "structure": {"origin_choice": 2, "cell": {"a": 3.918, "c": 13.925}, "sites": [["Sr", "2c", 0.25, 0.25, 0.1066], ["Sn", "2c", 0.25, 0.25, 0.6264], ["S", "2c", 0.25, 0.25, 0.3997], ["S", "2c", 0.25, 0.25, 0.7994], ["F", "2a", 0.75, 0.25, 0]], "relaxed_in": "r²SCAN", "starting_structure": "a calculated one from the Alexandria database"}, "ground_state": {"method": "r²SCAN", "program": "dft", "energy_above_hull_meV_per_atom": 81, "magnetic_order": "none"}, "notes_on_the_results": {"notes": ["By Löwdin's projections, Sn's valence shell holds 1.53 s and 1.81 p electrons, of which the p orbital along the axis of Vzz holds 0.67 electrons, and the two across it 0.57 each on average. These counts move charge from anions to cations, so they compare only between sites with like neighbours, and to about 0.03 electron. In our tests an imbalance of under 0.2 electron followed the gradient poorly. In a few test crystals an s electron was worth about +3.6 mm/s of shift, and a p electron −0.4."]}, "run_times": {"this_property": ["r²SCAN single point with electric field gradients (10 atoms, 1,800 k-points): 18 s on 16 vCPUs (AMD EPYC).", "r²SCAN single point with electric field gradients (10 atoms, 864 k-points): 20 s on 4 vCPUs (AMD EPYC).", "r²SCAN single point (10 atoms, 400 k-points): 21 s on 4 vCPUs (AMD EPYC).", "Together these used 7.5 vCPU-minutes."]}}